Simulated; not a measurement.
{"formula": "C15H17IO3", "space_group": "P-1", "property": "band gap", "method": {"name": "HSE06, without phonons or spin–orbit coupling, but for the values that name the coupling", "program": "dft", "known_error": "In our tests on crystals of molecules or rare-gas atoms, HSE06's gap was 2 to 4.6 eV narrower than our G₀W₀'s and 3.8 narrower than one measured band gap, though 0.3 above one edge of absorption."}, "notes": ["The change that spin–orbit coupling makes to the gap is from HSE06 made self-consistent with it.", "Coordinates of k are in the reciprocal axes of the conventional cell."], "structure": {"cell": {"a": 7.907, "b": 8.842, "c": 10.623, "alpha": 73.2, "beta": 86.65, "gamma": 69.78}, "sites": [["C", "2i", 0.0077, 0.453, 0.2308], ["C", "2i", 0.0161, 0.3457, 0.3559], ["C", "2i", 0.1141, 0.6167, 0.5527], ["C", "2i", 0.1353, 0.3945, 0.8052], ["C", "2i", 0.1728, 0.9716, 0.8279], ["C", "2i", 0.2189, 0.7009, 0.998], ["C", "2i", 0.234, 0.7033, 0.3453], ["C", "2i", 0.2542, 0.462, 0.5884], ["C", "2i", 0.2641, 0.3536, 0.7142], ["C", "2i", 0.3095, 0.7957, 0.8882], ["C", "2i", 0.3623, 0.7031, 0.7828], ["C", "2i", 0.3904, 0.1427, 0.1554], ["C", "2i", 0.405, 0.1638, 0.2819], ["C", "2i", 0.4738, 0.7722, 0.6762], ["C", "2i", 0.4782, 0.8061, 0.9441], ["H", "2i", 0.0501, 0.9612, 0.7946], ["H", "2i", 0.1103, 0.4182, 0.162], ["H", "2i", 0.0997, 0.6914, 0.9582], ["H", "2i", 0.1456, 0.3085, 0.903], ["H", "2i", 0.137, 0.0407, 0.9014], ["H", "2i", 0.1749, 0.7674, 0.0726], ["H", "2i", 0.2029, 0.8185, 0.2644], ["H", "2i", 0.234, 0.5989, 0.3098], ["H", "2i", 0.2248, 0.045, 0.744], ["H", "2i", 0.2429, 0.7053, 0.735], ["H", "2i", 0.3105, 0.5737, 0.0458], ["H", "2i", 0.3545, 0.4253, 0.519], ["H", "2i", 0.3643, 0.6755, 0.3925], ["H", "2i", 0.3755, 0.2348, 0.7411], ["H", "2i", 0.4419, 0.57, 0.8275], ["H", "2i", 0.4405, 0.8929, 1.0047], ["H", "2i", 0.4421, 0.3175, -0.0093], ["O", "2i", 0.0945, 0.7356, 0.4362], ["O", "2i", 0.2769, 0.0923, 0.1221], ["O", "2i", 0.4573, 0.7668, 0.5619], ["I", "2i", 0.2212, 0.1065, 0.4187]], "relaxed_in": "r²SCAN+rVV10", "starting_structure": "a measured one from the Crystallography Open Database"}, "values": {"band_gap_eV": 4.17, "gap_type": "indirect, but nearly direct", "valence_top_at": "zone-boundary point k = (0.5, 0, 0)", "conduction_bottom_at": "zone-boundary point k = (0, 0, 0.5)", "least_direct_gap_eV": 4.19, "least_direct_gap_at": "zone-boundary point k = (0, 0, 0.5)", "band_gap_with_spin_orbit_eV": 4.16, "least_direct_gap_with_spin_orbit_eV": 4.18}, "ground_state": {"method": "r²SCAN+rVV10", "program": "dft", "energy_above_hull_meV_per_atom": 227, "band_gap_eV": 3.26, "band_gap_with_spin_orbit_eV": 3.26, "magnetic_order": "none"}, "run_times": {"this_property": ["HSE06 single point with band energies, 2 runs (72 atoms): 13 s (8 k-points, bands at 1 k-point) and 27 s (12 k-points, bands at 7 k-points) on 32 vCPUs (AMD EPYC).", "HSE06+SOC single point with band energies (72 atoms, 8 k-points, bands at 1 k-point): 69 s on 32 vCPUs (AMD EPYC).", "Together these used 58 vCPU-minutes."]}}